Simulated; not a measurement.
{"material": "amorphous Ti₂₉Te₇₁ oxide", "nominal_atomic_percent": {"O": 66.67, "Te": 23.67, "Ti": 9.67}, "how_its_cells_were_made": "The learned potential PET-MAD-S 1.6 cooled 6 melts of about 102 atoms (starting temperature 3000 to 3500 K) at 67 to 78 K/ps, with its pressure corrected to DFT's, to 45% of their starting temperature, and then to 300 K in a few ps. VASP, in r²SCAN+rVV10 without spin, then relaxed each glass's atoms and volume at 0 K. Springs kept the hot anions from pairing. So fast a quench leaves more disorder than a real glass has, and the composition may really crystallise or unmix.", "cells": 6, "density": {"method": "The volume that VASP's r²SCAN+rVV10 gave after the learned potential's quench.", "known_error": "It was 4% from the measured density (root mean square) in 45 oxide glasses and dense films.", "g_per_cm3": 5.12}, "thermal_conductivity": {"method": "Calculated by the harmonic theory of Allen and Feldman, in r²SCAN+rVV10 without spin, by our plane-wave PAW DFT code. That relaxed each cell's atoms again at its volume, to 0.003 eV/Å, and found its force constants by perturbation theory, at 500 eV and Γ. They were interpolated to 4×4×4 wavevectors, with the long-ranged forces of the Born charges. A mode's diffusivity sums its couplings to the others by the heat flux, and we gave that sum's delta function a Gaussian's standard deviation of 0.96 to 1 meV, which is four spacings of the lower half of the modes. The modes have Bose–Einstein statistics, and the structure is frozen at every temperature. Anharmonicity, the long free paths of sound waves, any electrons' heat and a film's interfaces are left out.", "known_error": "It usually reads low, and it failed its check on films. For about 55 bulk oxide glasses at room temperature, it gave a median 0.8 of the measured value, and 0.65 to 1.1 for eight in ten. About a quarter of those were measured as diffusivities, which we multiplied by our own heat capacities. For 19 oxide and nitride films the median was 0.8 too, but that range was 0.5 to 1.6, and it predicted the changes between one laboratory's films no better than assuming none. In–Zn and In–Ga–Zn oxides read 0.45 to 0.75, and no oxide of Hf or Zr could be checked. Other temperatures are nearly unchecked, and the cold values can be much lower still, as Si₃N₄'s was at 100 K.", "numerical_tests": "In tests on three to fourteen oxide cells each, other k-points, a higher cutoff or HSE06 moved the value at 300 K by under 2%. Twice the atoms moved Al₂O₃'s by 2%, and SiO₂'s by −1 ± 8%. VASP's force constants, with our own sum, agreed within 3% in two cells.", "cautions": ["Some of these results are doubtful; see the notes after them."], "at_300_k_w_per_m_k": 0.619, "its_standard_error_over_the_cells": 0.02, "by_cell_at_300_k_w_per_m_k": {"1": 0.539, "2": 0.594, "3": 0.628, "4": 0.609, "5": 0.7, "6": 0.648}, "thermal_diffusivity_at_300_k_mm2_per_s": 0.287, "by_temperature_w_per_m_k": {"100 K": 0.331, "150 K": 0.442, "200 K": 0.521, "250 K": 0.578, "300 K": 0.619, "400 K": 0.672, "500 K": 0.702, "600 K": 0.72}, "notes_on_the_results": {"cautions": ["In cell 6, some interpolated modes away from Γ are imaginary, and are left out."]}}, "minimum_thermal_conductivity": {"method": "Cahill and Pohl's formula, for comparison, with the speeds of sound from Voigt's averages of VASP's r²SCAN+rVV10 elastic constants. For those a learned potential proposed how the ions follow a strain.", "known_error": "For about 75 oxides and nitrides, the value at 300 K was a median 1.0 times the measured one, and 0.7 to 1.6 for eight in ten. Such cells' Young's moduli average about a fifth under the measured ones, so the speeds are probably a tenth low.", "longitudinal_and_transverse_speeds_km_per_s": [3.65, 2.09], "at_300_k_w_per_m_k": 0.69, "at_high_temperature_w_per_m_k": 0.73}, "thermodynamics": {"method": "Our harmonic sums over the same r²SCAN+rVV10 modes of our DFT code, at constant volume.", "known_error": "They weren't checked against measurements. They leave out anharmonicity, expansion, the glass transition and the configurational entropy.", "heat_capacity_j_per_g_k": {"100 K": 0.192, "150 K": 0.276, "200 K": 0.339, "250 K": 0.386, "300 K": 0.421, "400 K": 0.466, "500 K": 0.492, "600 K": 0.507}, "vibrational_entropy_at_300_k_j_per_k_and_mole_of_atoms": 22.1, "zero_point_energy_mev_per_atom": 65.3}, "vibrations": {"method": "Our sums over the same harmonic r²SCAN+rVV10 modes and Allen–Feldman diffusivities of our DFT code, with the cells pooled. A participation ratio is 1 where all atoms share a mode's energy equally.", "known_error": "They weren't checked against measurements. In four cells of various glasses, VASP's wavenumbers agreed within about 5 cm⁻¹ (root mean square). So small a cell describes the lowest band poorly, and overstates a localised mode's participation ratio.", "columns": ["per cent of the modes", "their mean diffusivity in mm²/s", "per cent of the conductivity at 300 K", "their mean participation ratio at Γ", "per cent of the infrared intensity at Γ, by the Born charges of every cell"], "by_wavenumber_per_cm": {"0 to 50": [3.6, 0.595, 9.6, 0.25, 0.3], "50 to 100": [9.9, 0.378, 16.8, 0.27, 1.3], "100 to 150": [8.9, 0.299, 11.8, 0.34, 2.3], "150 to 200": [9.2, 0.276, 10.8, 0.41, 3.8], "200 to 250": [9.2, 0.276, 10.5, 0.42, 7.0], "250 to 300": [8.5, 0.286, 9.6, 0.39, 8.6], "300 to 350": [7.2, 0.267, 7.1, 0.37, 8.7], "350 to 400": [6.4, 0.233, 5.2, 0.32, 6.6], "400 to 450": [6.0, 0.197, 3.8, 0.27, 7.3], "450 to 500": [5.4, 0.193, 3.1, 0.21, 8.3], "500 to 550": [3.9, 0.2, 2.2, 0.18, 6.2], "550 to 600": [3.5, 0.215, 1.9, 0.18, 10.6], "600 to 650": [4.8, 0.219, 2.4, 0.23, 12.8], "650 to 700": [3.4, 0.212, 1.5, 0.22, 5.6], "700 to 750": [3.2, 0.284, 1.7, 0.22, 4.1], "750 to 800": [3.5, 0.256, 1.4, 0.18, 3.2], "800 to 850": [2.1, 0.2, 0.6, 0.12, 2.0], "850 to 900": [1.1, 0.101, 0.1, 0.05, 1.1], "900 to 950": [0.2, 0.063, 0.0, 0.04, 0.1], "950 to 1000": [0.1, 0.021, 0.0, 0.03, 0.1]}}, "dielectric_response": {"method": "Perturbation theory in r²SCAN+rVV10 by our DFT code, on a shifted 2×2×2 mesh, with the ions' part from the harmonic modes at Γ. One soft mode can dominate that part in a cell, so these are medians over every cell.", "known_error": "These weren't themselves checked against measurements. In 356 oxide cells both constants were a median 2% above those of a method in VASP, whose static constant erred by about 25% against measured oxides. That one was 1.6 to 1.8 times too high for five of nine films with much La or Zr, and only 0.4 to 0.6 of the four highest measured constants, those of Nb₂O₅, SrTa₂O₆, LaLuO₃ and a bismuth borate.", "electronic_dielectric_constant": 4.83, "static_dielectric_constant": 24.7, "mean_born_charges_e": {"O": -2.36, "Te": 4.49, "Ti": 5.33}}, "run_times": ["r²SCAN+rVV10 relaxation, perturbation theory with a field and Allen–Feldman sums in our DFT code, 6 runs (99 to 102 atoms): 679 to 819 s each on 16 vCPUs (AMD EPYC)."]}